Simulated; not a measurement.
{"formula": "ScNi7", "space_group": "P-6m2", "property": "optical response and colour of a metal", "method": {"name": "r²SCAN", "program": "dft", "known_error": "In our tests on 21 metals, its reflectance near 633 nm missed the measured one by 4 percentage points in the median, but by 19 to 28 in copper, TiN and AuAl₂, and in an earlier test by 38 in VN."}, "notes": ["The spectrum is that of independent particles, without local fields or spin–orbit coupling. The free electrons' damping isn't calculated, but taken as 0.1 eV. The transitions between bands are smeared by 0.1 eV, and their lifetimes, which would smooth peaks and dips, are left out.", "A reflectance is a flat surface's at normal incidence, and the colour is that of its mirror reflection in daylight. They and ε are means over polarisations. The film is free-standing and has that mean ε, and the sunlight is AM1.5G. The sphere is far smaller than the wavelength, and a value for a range is a mean over photon energy.", "These are the figures of the magnetic order that is given, and can change much with that order. The plasma energy and colour can be far off if the moments are false.", "The lowest plasmon is taken as the first energy at which ε₁ rises through zero with an ε₂ under 2, or under 5 if that zero is sharp. The strongest peak of energy loss can lie far higher. Over 8 eV ε₁ often grazes zero, so the plasmon can be many eV wide, and another zero could have counted. Its energy hasn't been tested against measurement.", "The remaining notes are on the crystal's structure and ground state.", "r²SCAN can give a metal moments that are too large, or that the real one lacks, and can choose the wrong order."], "values": {"unscreened_plasma_energy_of_free_electrons_eV": 3.77, "least_unscreened_plasma_energy_over_polarisations_eV": 3.37, "polarisation_of_plasmon_and_onset": "along c", "lowest_plasmon_eV": 10.71, "interband_onset_eV": null, "reflectance_percent": {"450 nm": 49, "550 nm": 59, "633 nm": 65, "650 nm": 66}, "permittivity_at_633_nm": {"ε1": -9.8, "ε2": 17}, "interband_ε2": {"0.5 eV": 112, "0.75 eV": 68, "1 eV": 54, "1.25 eV": 33, "1.5 eV": 28, "2 eV": 17, "3 eV": 15, "5 eV": 11}, "plasmonic_quality_−ε1/ε2_at_633_nm": 0.56, "colour_CIELAB": {"L*": 81, "a*": 2, "b*": 8, "C*": 8}, "sunlight_absorbed_by_an_opaque_piece_percent": 34, "daylight_through_a_10_nm_film_percent": 28, "width_of_hyperbolic_range_eV": 0.0, "absorption_of_a_small_sphere_in_water_um2_per_um3": {"400 to 700 nm": 17, "700 to 1350 nm": 3.9}, "mean_interband_ε2_from_800_to_2500_nm": 54}, "structure": {"cell": {"a": 5.084, "c": 4.102}, "sites": [["Sc", "1a", 0, 0, 0], ["Ni", "1d", "1/3", "2/3", 0.5], ["Ni", "3j", 0.4979, 0.5021, 0], ["Ni", "3k", 0.8226, 0.1774, 0.5]], "relaxed_in": "r²SCAN", "starting_structure": "a calculated one from the Alexandria database"}, "ground_state": {"method": "r²SCAN", "program": "dft", "energy_above_hull_meV_per_atom": 106, "magnetic_order": "ferromagnetic"}, "notes_on_the_results": {"notes": ["The free electrons' plasma energy is 3.77 eV (3.4 across c and 4.5 along c). The plasmon is given for light polarised along c, where the crystal conducts best. That polarisation's ε₁ first rises through zero at 2.81 eV, but with an ε₂ of 11 that is too damped to count as a plasmon. The lowest zero that is sharp, or has little loss, is the plasmon at 10.71 eV.", "For light polarised along c, the ε₂ of the transitions between bands is already over 1 at 0.3 eV, the lowest energy that is looked at, so no onset is given. A clear window, in which it stays under 1 just above the plasmon, is looked for only where the plasmon lies under 5 eV.", "At 633 nm, depending on the polarisation, it reflects 63% across c and 67% along c, a contrast of 4 points.", "The absorption of a small sphere of it in water has no strong, clear peak between 0.5 and 5 eV, but rises to 50 μm² per μm³ by 5 eV. The sphere's plasmon needs ε₁ near −3.5 and a small ε₂.", "From 2.82 eV to 2.97 eV, ε₁ is negative for one polarisation and positive for another. But to count as hyperbolic it has to be larger in size than ε₂ in both, and no such range is 0.05 eV wide. Within that stretch it comes nearest at 2.88 eV, where ε is −2.2 + 16i across c and 0.47 + 12i along c."]}, "run_times": {"this_property": ["r²SCAN single point with independent-particle optics (8 atoms, 1,200 k-points, 143 bands, k·p interpolation between the k-points, spin-polarised): 6.6 min on 4 vCPUs (Intel Xeon)."]}}